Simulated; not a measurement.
{"formula": "TiPdAl5", "space_group": "P4/mmm", "property": "electric field gradients and quadrupole couplings", "method": {"name": "r²SCAN", "program": "our DFT code", "known_error": "In our tests on 74 crystals, 83 quadrupole couplings of various elements lay typically 10% from the measured ones, and within 25% four times in five, though small ones can be far off."}, "notes": ["The gradients are for atoms at rest. Vzz is the tensor's principal value of largest size. A coupling is the size of eQVzz/h, for the isotope's tabulated quadrupole moment Q (Stone, IAEA, INDC(NDS)-0833, 2021). A site's number counts its element's sites in the structure's order.", "The gradient at Pd is what is left of large parts that cancel. In our repeats of gradients over 0.3 × 10²¹ V/m² that passed our other checks, our DFT code's and VASP's sizes differed by over a quarter at 3 of 36 sites of Pd and 12 of 55 of Pt."], "caution": "Some of these results are doubtful; see the notes after them.", "values": {"sites": {"Ti": {"Vzz_1e21_V_per_m2": -1.24, "asymmetry": 0.0, "isotope": "49Ti", "quadrupole_coupling_size_MHz": 7.39, "highest_NQR_line_MHz": 1.58}, "Pd": {"Vzz_1e21_V_per_m2": 2.36, "asymmetry": 0.0, "isotope": "105Pd", "quadrupole_coupling_size_MHz": 37.6, "highest_NQR_line_MHz": 11.3}, "Al1": {"Vzz_1e21_V_per_m2": 0.57, "asymmetry": 0.0, "Vzz_axis": "along c", "isotope": "27Al", "quadrupole_coupling_size_MHz": 2.01, "highest_NQR_line_MHz": 0.603}, "Al2": {"Vzz_1e21_V_per_m2": 3.03, "asymmetry": 0.54, "Vzz_axis": "at right angles to c", "isotope": "27Al", "quadrupole_coupling_size_MHz": 10.7, "highest_NQR_line_MHz": 3.07}}}, "structure": {"cell": {"a": 4.167, "c": 6.555}, "sites": [["Ti", "1a", 0, 0, 0], ["Pd", "1b", 0, 0, 0.5], ["Al", "1c", 0.5, 0.5, 0], ["Al", "4i", 0, 0.5, 0.2824]], "relaxed_in": "r²SCAN", "starting_structure": "a calculated one from the Alexandria database"}, "ground_state": {"method": "r²SCAN", "program": "our DFT code", "energy_above_hull_meV_per_atom": 60, "magnetic_order": "none"}, "notes_on_the_results": {"notes": ["By Löwdin's projections, Al1's p orbital along the axis of Vzz holds 0.75 electrons, and the two across it 0.81 each on average; Al2's p orbital along the axis of Vzz holds 0.60 electrons, and the two across it 0.81 each on average. These counts move charge from anions to cations, so they compare only between sites with like neighbours, and to about 0.03 electron. In our tests such counts followed large changes of a gradient, but not always those of about 10%.", "At Ti and Pd, a coarser mesh of k-points may change the gradient by up to a quarter, or by 0.04 × 10²¹ V/m² where it is small."]}, "run_times": {"this_property": ["Our DFT code, r²SCAN single point with electric field gradients (7 atoms, 3,528 k-points): 8 s on 16 vCPUs (AMD EPYC).", "Our DFT code, r²SCAN single point with electric field gradients (7 atoms, 1,620 k-points): 12 s on 4 vCPUs (AMD EPYC).", "Our DFT code, r²SCAN single point (7 atoms, 720 k-points): 12 s on 4 vCPUs (AMD EPYC).", "Together these used 3.7 vCPU-minutes."]}}